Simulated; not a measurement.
{"formula": "La3Te4", "space_group": "I-43d", "property": "phonon-limited electrical resistivity", "method": {"name": "Harmonic phonons and their coupling to the electrons by linear response in r²SCAN, without spin–orbit coupling, and then the Boltzmann equation, whose result our own script scales to the converged plasma energy", "program": "dft", "known_error": "In our tests it gave 0.35 to 1.6 times the measured resistivities of 37 compounds, and typically 0.85 times."}, "notes": ["The mesh of phonons stands for a supercell 17 Å wide. The electrons' smearing of 0.4 eV, with which the phonons were calculated, can hide a weak charge-density wave. For the sums over the Fermi surface, the phonons and their coupling were interpolated onto a much denser mesh.", "Spin fluctuations are left out, and if they are strong here they would add to the resistivity.", "In our tests on 20 superconductors, λ in r²SCAN was typically 1.5 times the value inferred from experiment."], "caution": "Some of these results are doubtful; see the notes after them.", "structure": {"cell": {"a": 9.657}, "sites": [["La", "12a", 0.375, 0, 0.25], ["Te", "16c", 0.0755, 0.0755, 0.0755]], "relaxed_in": "r²SCAN+rVV10", "starting_structure": "a measured one from the Crystallography Open Database"}, "values": {"resistivity_300K_microohm_cm": 260, "resistivity_rise_300K_percent_per_K": 0.34, "resistivity_77K_microohm_cm": 57, "resistivity_of_8nm_wire_along_best_of_three_axes_300K_microohm_cm": 290, "current_weighted_mean_free_path_300K_nm": 1.3, "drude_lifetime_300K_fs": 4.6, "electronic_thermal_conductivity_by_wiedemann_franz_300K_W_per_m_K": 2.8, "plasma_energy_eV": 2.0, "root_mean_square_fermi_speed_1e6_m_per_s": 0.22, "states_of_both_spins_at_fermi_level_per_eV_per_atom": 1.03, "electron_phonon_coupling_lambda": 0.9, "transport_electron_phonon_coupling": 0.88, "phonon_energy_below_which_half_of_the_transport_coupling_lies_meV": 8.0, "phonon_energy_below_which_half_of_the_resistivity_at_77K_lies_meV": 7.8}, "measured": ["Measured: resistivity 360 μΩ cm (polycrystal, 295 K, PPMS transport measurement).", "Measured: resistivity 250 μΩ cm (300 K)."], "ground_state": {"method": "r²SCAN+rVV10", "program": "dft", "energy_above_hull_meV_per_atom": 1, "magnetic_order": "none"}, "notes_on_the_results": {"notes": ["The values aren't for the structure given, but for the one to which it relaxes again in r²SCAN without dispersion forces, where its volume is 1.8% larger.", "The density of states is averaged over much less than 0.1 eV, and a mean over that range differs from it.", "In μΩ cm, the resistivity is 1207 times the transport coupling, λ_tr, over the square of the plasma energy in eV, times 0.99 for how fully 300 K excites the phonons, and times 1.00 for the rest: the current favours the states that scatter least, and the bands change within kT of the Fermi level. The rise with temperature and the value at 77 K are by Ziman's formula, which at 77 K lay 10 to 80% above the full Boltzmann equation in our tests.", "The mean free path is so short that a real crystal's resistivity would begin to saturate, below the value given. The wire is a square one along an edge of the cubic cell, whose walls scatter every electron diffusely. Wires in other directions may differ: in our two tests on cubic metals, they gave up to 7% more in NiAl, and about twice as much in ReO₃.", "The mean free path isn't scaled to the converged plasma energy, and its convergence with the mesh for the Fermi surface wasn't checked. With an eighth of the points on the mesh for the Fermi surface, the resistivity comes out within 1%, and the wire's differs by 1%. The full mesh's density of states is within 3% of the converged one. The phonons' own mesh wasn't refined."]}, "run_times": {"this_property": ["r²SCAN single point, 2 runs (14 atoms): 12 s (3×3×3 k-mesh) and 36 s (6×6×6 k-mesh) on 4 vCPUs (AMD EPYC).", "r²SCAN relaxation (14 atoms, 5×5×5 k-mesh, 5 steps): 16 s on 16 vCPUs (AMD EPYC).", "r²SCAN DFPT electron–phonon coupling with its ground state, Boltzmann resistivity and Eliashberg equations (14 atoms, 4×4×4 k-mesh, 2×2×2 q-mesh, 10×10×10 fine k- and q-mesh): 21 min on 60 vCPUs (Intel Xeon).", "Together these used 21 vCPU-hours."]}}